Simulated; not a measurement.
{"formula": "ZnGeAs2", "space_group": "I-42d", "property": "point defect", "of": {"defect": "interstitial As"}, "method": {"name": "HSE06 supercell at one k-point, with the atoms held where r²SCAN left them after a search in PBEsol, and corrected for its size", "program": "VASP 6.6.1, with our DFT code for the band gap and the permittivities, our DFT code for the step to the valence-band top, and pydefect 0.10.1 for the correction", "known_error": "This sort of defect wasn't checked systematically, but donors' levels deeper than 0.1 eV were 0.3 eV from measured ones on average, and anion vacancies' 0.5 eV. Any check of this hybrid's levels against measurement, here or in the notes, used r²SCAN's step from the supercell's highest filled level to the valence-band top. None was repeated with the hybrid's own step, which is used here. That step is calculated in our DFT code, and is taken to be the same in VASP."}, "notes": ["Charges from +3 to −3 were calculated, in a supercell of 48 atoms whose images lie 10.6 Å apart. There, at one k-point, VASP relaxed 23 defect structures with PBEsol, and then, with r²SCAN, the best at each charge that the defect held. A relaxation stops, often at its first step in the second functional, once it is predicted to gain under 4 meV more in the first or 8 meV in the second, and that gain is counted. One that runs out of steps may have up to 50 meV left. The size correction (after Kumagai and Oba) uses a static permittivity of 15.0 to 15.5 by axis.", "Each charge's spin was chosen in PBEsol, at a k-point that splits degenerate levels, so a higher one may be the true one. Only a few of its possible places were calculated, so a lower one may have been missed. Only the nearest neighbours are listed, so longer bonds may be left out."], "caution": "Some of these results are doubtful; see the notes after them.", "values": {"host_band_gap_eV": 1.03, "stable_charges": [1, 0, -1], "transition_levels": [{"charges": "+1/0", "above_valence_band_eV": 0.56, "below_conduction_band_eV": 0.48}, {"charges": "0/-1", "above_valence_band_eV": 0.73, "below_conduction_band_eV": 0.3}]}, "structure": {"cell": {"a": 5.672, "c": 11.203}, "sites": [["Zn", "4a", 0, 0, 0], ["Ge", "4b", 0, 0, 0.5], ["As", "8d", 0.2509, 0.25, 0.125]], "relaxed_in": "r²SCAN", "starting_structure": "a measured one from the Crystallography Open Database"}, "ground_state": {"method": "r²SCAN", "program": "our DFT code", "energy_above_hull_meV_per_atom": 0, "magnetic_order": "none"}, "notes_on_the_results": {"notes": ["VASP then ran HSE06 on four of the defect's structures and on the perfect cell, with the atoms held. Those are the states that were stable in r²SCAN or might become so, and the hybrid hasn't tested any other charge. The valence-band top is the perfect cell's highest level, moved by HSE06's own step from its k-point to the true top, and the gap of 1.0 eV is HSE06's by our DFT code. The step from the perfect cell's highest filled level to the valence-band top is 0.32 eV, by two HSE06 runs in our DFT code on r²SCAN's structures: the perfect supercell at its one k-point, and the crystal's own cell on a k-mesh. Having only one k-point shifts that level, usually downwards through the exact exchange, and counting the step from it cancels that error.", "As the Fermi level rises through the gap, the defect's charge goes from +1 to 0, then −1. (+1/0) lies 0.56 eV above the valence-band top and 0.48 eV below the conduction-band bottom. (0/−1) lies 0.73 eV above the valence-band top and 0.30 eV below the conduction-band bottom.", "Counting from the valence-band top, the study from r²SCAN's energies, in the same gap, has (+1/0) at 0.50 eV; (0/−1) at 0.70 eV.", "At a charge of −1, it has 1 Ge at 2.31 Å, 1 As at 2.37 Å and 1 Zn at 2.47 Å, and one As atom has moved 1.0 Å away from it. At a charge of 0, with one unpaired electron and 45% of the atoms' spin on one As, it has 1 As at 2.33 Å, 1 Ge at 2.34 Å and 1 Zn at 2.59 Å, and one As atom has moved 0.9 Å away from it. At a charge of +1, it has 1 Zn at 2.32 Å and 2 As at 2.39 to 2.44 Å, and one Zn atom has moved 0.9 Å away from it.", "The charge 0 is stable by only 0.08 eV, which is within this method's error, so it may not be stable at all.", "The remaining notes are on the crystal's structure and ground state.", "Only estimates put some other structures of this formula higher, so one may still be lower. They rest partly on a stored DFT result in our DFT code's r²SCAN+rVV10, shifted by a fit to the scale of our DFT code's r²SCAN, and partly on a structure that a learned potential relaxed, and DFT didn't.", "At its size, the gap in r²SCAN is typically 20 to 40% too narrow, by our tests, and can be under half the real one."]}, "run_times": {"this_property": ["Our DFT code, r²SCAN single point (8 atoms, 75 k-points): 9 s on 4 vCPUs (AMD EPYC).", "Our DFT code, HSE06 single point with band energies (8 atoms, 75 k-points, bands at 2 k-points): 41 s on 16 vCPUs (AMD EPYC).", "Our DFT code, r²SCAN single point with band energies (8 atoms, 5×5×5 k-mesh, bands at 4 k-points): 22 s on 4 vCPUs (AMD EPYC).", "Our DFT code, r²SCAN DFPT Γ-point phonons, permittivity and Born charges with their ground state (8 atoms, 200 k-points, 4,320-point k-mesh for the field's response in a reduced basis): 29 min on 32 vCPUs (Intel Xeon).", "pydefect, finite-size charge corrections, 30 runs: 2 to 3 s each on 4 vCPUs (AMD EPYC), summing to 71 s.", "Its runs, timed or not, include those on the perfect crystal, and the semilocal search for the defect's structures."]}}